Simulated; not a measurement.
{"material": "monolayer WSSe (S side down) on Sb(0001)", "family": "contacts to monolayer semiconductors", "design": {"channel": "S-down-WSSe", "contact": "Sb", "face": null}, "system": "monolayer WSSe (S side down) on Sb(0001)", "channel": "WSSe (S side down)", "contact": "Sb", "contact_structure": "arsenic type", "contact_face": "(0001)", "method": "One unstrained sheet on a slab of the contact, relaxed in r²SCAN+rVV10 by our DFT code, with 0.1 eV of Gaussian smearing, from a structure that the learned potential PET-MAD had chosen and relaxed. The free sheet's HSE06 band edges, with spin–orbit shifts from r²SCAN in VASP, are placed by the electrostatic potential at the sheet's innermost atoms. The values are the cells' weighted mean.", "check_against_measurements": {"summary": "Against published spectra of 18 monolayers on clean conductors (such as those of Bruix et al.), hole barriers were 0.20 eV off (root mean square, and 0.64 at worst), and the change from one channel to another 0.13 eV off, while three monolayer transistors' electron barriers (Xing et al. and Liu et al.) were 0.16 to 0.63 eV under the calculated ones. The change from one contact to another is much less sure: in those spectra it was 0.23 eV off, no better than predicting no change (0.20), and in devices, mostly of thicker flakes that were calculated as one sheet, it was 0.34 eV off against 0.42, a gain that rests on one laboratory's series, with only 5 of 14 large calculated changes measured at half their size or more. One more measured contact gave no result, as its relaxation didn't settle. A later comparison, with one spectrum each of MoSSe, WSSe, PtTe₂, phosphorene, arsenene and PbI₂ (such as that of Sakano et al.), was worse: their hole barriers were 0.38 eV off (0.73 for phosphorene), and a change of channel 0.41 eV, against 0.73 for predicting none. Beyond those, only the dichalcogenides of Mo and W, PtSe₂, InSe and GaSe were compared. The other properties, the metallic compounds and most of the other contacts weren't.", "properties": {"electron barrier": {"bar": "missed, with an error of 0.23 eV in a change of contact in spectra, against 0.20 for predicting no change, though it met the bar in devices and, over all the spectra, for a change of channel", "least_change_taken_as_resolved": "0.45 eV"}, "hole barrier": {"bar": "missed, with an error of 0.23 eV in a change of contact in spectra, against 0.20 for predicting no change, though it met the bar in devices and, over all the spectra, for a change of channel", "least_change_taken_as_resolved": "0.45 eV"}}, "failed": {"a barrier's change between two contacts, against spectra": "an error in a change of 0.23 eV, against a bar of 0.40 and 0.20 for predicting no change, though it beat that against devices"}}, "limits": "This is an ideal, clean and static contact to an undoped sheet, unlike a metal that is evaporated straight onto one. The free sheet's edges are moved rigidly, which leaves out the contact's screening of the gap and the mixing of their states. Barriers read from transistors can be far lower. Only pure Fe, Co and Ni have spin, and no charge density wave is looked for. The sheet can shift one thin slab's work function by up to about 0.3 eV.", "notes": ["its edges are moved with the potential at its middle, so once carriers enter a band that lies on one side, the barriers can be off by about 0.3 eV"], "definitions": "The electron barrier is the sheet's conduction edge less the Fermi level, and the hole barrier the Fermi level less its valence edge. The spacing is between the two facing planes of atoms. The work of separation parts the two without letting either relax.", "free_sheet": {"structure": "Janus 2H", "lattice_A": [3.233, 3.233], "ionisation_energy_eV": 5.964, "electron_affinity_eV": 4.034}, "values": {"electron_barrier_eV": 0.224, "hole_barrier_eV": 1.706, "work_function_of_slab_underside_eV": 4.183, "vacuum_level_change_on_adding_sheet_eV": -0.626, "rigid_work_of_separation_J_per_m2": 0.253, "spacing_between_outer_planes_A": 3.448}, "cells": [{"contact_thickness": "6 planes", "contact_strains": [-0.0117, -0.0117], "area_A2": 63.36, "weight": 0.5, "values": {"electron_barrier_eV": 0.22, "hole_barrier_eV": 1.71, "work_function_of_slab_underside_eV": 4.175, "vacuum_level_change_on_adding_sheet_eV": -0.621, "rigid_work_of_separation_J_per_m2": 0.25, "spacing_between_outer_planes_A": 3.449}, "largest_force_eV_per_A": 0.009, "structure_from_learned_potential": {"cell_A": [[-1.616, 8.4, 0.0], [-6.466, -5.6, 0.0], [0.0, 0.0, 29.896]], "symbols": ["W", "S", "Se", "W", "S", "Se", "W", "S", "Se", "W", "S", "Se", "W", "S", "Se", "W", "S", "Se", "W", "S", "Se", "Sb", "Sb", "Sb", "Sb", "Sb", "Sb", "Sb", "Sb", "Sb", "Sb", "Sb", "Sb", "Sb", "Sb", "Sb", "Sb", "Sb", "Sb", "Sb", "Sb", "Sb", "Sb", "Sb", "Sb"], "positions_A": [[-7.172, 2.348, 21.186], [-7.165, 4.218, 19.657], [-7.165, 4.213, 22.886], [-8.784, 5.145, 21.195], [-8.782, 7.013, 19.687], [-8.785, 7.013, 22.896], [-5.551, 5.149, 21.185], [-5.556, 7.019, 19.661], [-5.55, 7.013, 22.887], [-7.168, 7.95, 21.198], [-7.174, 9.813, 19.66], [-7.171, 9.818, 22.887], [-2.322, 5.147, 21.197], [-2.321, 7.005, 19.661], [-2.32, 7.016, 22.887], [-3.937, 7.947, 21.188], [-3.929, 9.814, 19.659], [-3.938, 9.812, 22.886], [-5.552, 10.745, 21.186], [-5.547, 12.608, 19.659], [-5.555, 12.611, 22.886], [-0.818, 4.196, 16.355], [-4.03, 1.392, 16.399], [-0.012, -0.004, 16.399], [-3.233, -2.794, 16.405], [-5.66, 3.263, 14.878], [-2.441, 6.072, 14.844], [-4.844, -0.933, 14.85], [-1.619, 1.851, 14.838], [-6.466, 0.933, 12.471], [-3.233, 3.733, 12.471], [-5.658, -3.266, 12.471], [-2.425, -0.467, 12.471], [-3.233, -2.8, 10.943], [-6.466, -5.6, 10.943], [-4.041, 1.4, 10.943], [-7.274, -1.4, 10.943], [-5.658, 3.266, 8.526], [-2.425, 6.066, 8.526], [-4.85, -0.933, 8.526], [-1.616, 1.867, 8.526], [-2.425, -0.467, 7.0], [-5.658, -3.266, 7.0], [-3.233, 3.733, 7.0], [-6.466, 0.933, 7.0]]}, "structure_after_dft": {"cell_A": [[-1.616, 8.4, 0.0], [-6.466, -5.6, 0.0], [0.0, 0.0, 29.896]], "symbols": ["W", "S", "Se", "W", "S", "Se", "W", "S", "Se", "W", "S", "Se", "W", "S", "Se", "W", "S", "Se", "W", "S", "Se", "Sb", "Sb", "Sb", "Sb", "Sb", "Sb", "Sb", "Sb", "Sb", "Sb", "Sb", "Sb", "Sb", "Sb", "Sb", "Sb", "Sb", "Sb", "Sb", "Sb", "Sb", "Sb", "Sb", "Sb"], "positions_A": [[-7.169, 2.349, 21.252], [-7.165, 4.22, 19.72], [-7.162, 4.214, 22.952], [-8.78, 5.147, 21.261], [-8.781, 7.015, 19.749], [-8.783, 7.014, 22.964], [-5.548, 5.149, 21.251], [-5.556, 7.021, 19.722], [-5.546, 7.014, 22.953], [-7.167, 7.95, 21.264], [-7.173, 9.812, 19.723], [-7.168, 9.819, 22.954], [-2.318, 5.145, 21.262], [-2.319, 7.006, 19.723], [-2.319, 7.017, 22.953], [-3.934, 7.948, 21.25], [-3.926, 9.816, 19.72], [-3.935, 9.812, 22.951], [-5.55, 10.745, 21.251], [-5.545, 12.611, 19.72], [-5.553, 12.61, 22.952], [-0.816, 4.198, 16.241], [-4.028, 1.398, 16.288], [-0.006, 0.0, 16.286], [-3.235, -2.797, 16.29], [-5.656, 3.264, 14.762], [-2.436, 6.076, 14.736], [-4.84, -0.93, 14.741], [-1.617, 1.855, 14.728], [-6.466, 0.933, 12.403], [-3.233, 3.733, 12.403], [-5.658, -3.266, 12.403], [-2.425, -0.467, 12.403], [-3.233, -2.8, 10.883], [-6.466, -5.6, 10.883], [-4.041, 1.4, 10.883], [-7.274, -1.4, 10.883], [-5.658, 3.266, 8.536], [-2.425, 6.066, 8.536], [-4.85, -0.933, 8.536], [-1.616, 1.867, 8.536], [-2.425, -0.467, 7.006], [-5.658, -3.266, 7.006], [-3.233, 3.733, 7.006], [-6.466, 0.933, 7.006]]}}, {"contact_thickness": "8 planes", "contact_strains": [-0.0117, -0.0117], "area_A2": 63.36, "weight": 0.5, "values": {"electron_barrier_eV": 0.228, "hole_barrier_eV": 1.702, "work_function_of_slab_underside_eV": 4.192, "vacuum_level_change_on_adding_sheet_eV": -0.63, "rigid_work_of_separation_J_per_m2": 0.255, "spacing_between_outer_planes_A": 3.447}, "largest_force_eV_per_A": 0.006, "structure_from_learned_potential": {"cell_A": [[-1.616, 8.4, 0.0], [-6.466, -5.6, 0.0], [0.0, 0.0, 33.855]], "symbols": ["W", "S", "Se", "W", "S", "Se", "W", "S", "Se", "W", "S", "Se", "W", "S", "Se", "W", "S", "Se", "W", "S", "Se", "Sb", "Sb", "Sb", "Sb", "Sb", "Sb", "Sb", "Sb", "Sb", "Sb", "Sb", "Sb", "Sb", "Sb", "Sb", "Sb", "Sb", "Sb", "Sb", "Sb", "Sb", "Sb", "Sb", "Sb", "Sb", "Sb", "Sb", "Sb", "Sb", "Sb", "Sb", "Sb"], "positions_A": [[-7.177, 2.348, 25.145], [-7.169, 4.217, 23.616], [-7.169, 4.213, 26.845], [-8.788, 5.144, 25.155], [-8.787, 7.013, 23.646], [-8.789, 7.013, 26.855], [-5.556, 5.149, 25.145], [-5.56, 7.018, 23.62], [-5.554, 7.013, 26.847], [-7.173, 7.95, 25.156], [-7.178, 9.812, 23.619], [-7.175, 9.818, 26.846], [-2.327, 5.146, 25.156], [-2.325, 7.005, 23.62], [-2.324, 7.016, 26.847], [-3.941, 7.947, 25.147], [-3.933, 9.814, 23.618], [-3.942, 9.812, 26.846], [-5.557, 10.744, 25.145], [-5.551, 12.608, 23.618], [-5.559, 12.61, 26.846], [-0.818, 4.195, 20.306], [-4.029, 1.394, 20.357], [-0.011, -0.002, 20.357], [-3.235, -2.795, 20.362], [-5.66, 3.262, 18.831], [-2.443, 6.074, 18.798], [-4.842, -0.931, 18.803], [-1.619, 1.849, 18.789], [-6.466, 0.933, 16.442], [-3.233, 3.733, 16.442], [-5.658, -3.266, 16.442], [-2.425, -0.467, 16.442], [-3.233, -2.8, 14.915], [-6.466, -5.6, 14.915], [-4.041, 1.4, 14.915], [-7.274, -1.4, 14.915], [-5.658, 3.266, 12.464], [-2.425, 6.066, 12.464], [-4.85, -0.933, 12.464], [-1.616, 1.867, 12.464], [-2.425, -0.467, 10.937], [-5.658, -3.266, 10.937], [-3.233, 3.733, 10.937], [-6.466, 0.933, 10.937], [-3.233, -2.8, 8.529], [-6.466, -5.6, 8.529], [-4.041, 1.4, 8.529], [-7.274, -1.4, 8.529], [-1.616, 1.867, 7.0], [-4.85, -0.933, 7.0], [-2.425, 6.066, 7.0], [-5.658, 3.266, 7.0]]}, "structure_after_dft": {"cell_A": [[-1.616, 8.4, 0.0], [-6.466, -5.6, 0.0], [0.0, 0.0, 33.855]], "symbols": ["W", "S", "Se", "W", "S", "Se", "W", "S", "Se", "W", "S", "Se", "W", "S", "Se", "W", "S", "Se", "W", "S", "Se", "Sb", "Sb", "Sb", "Sb", "Sb", "Sb", "Sb", "Sb", "Sb", "Sb", "Sb", "Sb", "Sb", "Sb", "Sb", "Sb", "Sb", "Sb", "Sb", "Sb", "Sb", "Sb", "Sb", "Sb", "Sb", "Sb", "Sb", "Sb", "Sb", "Sb", "Sb", "Sb"], "positions_A": [[-7.174, 2.35, 25.181], [-7.17, 4.22, 23.649], [-7.167, 4.215, 26.882], [-8.785, 5.148, 25.19], [-8.786, 7.015, 23.679], [-8.788, 7.014, 26.894], [-5.552, 5.149, 25.18], [-5.561, 7.021, 23.651], [-5.551, 7.014, 26.882], [-7.172, 7.951, 25.193], [-7.178, 9.812, 23.652], [-7.173, 9.82, 26.883], [-2.323, 5.145, 25.192], [-2.324, 7.006, 23.652], [-2.323, 7.017, 26.882], [-3.938, 7.948, 25.179], [-3.931, 9.817, 23.649], [-3.94, 9.812, 26.881], [-5.555, 10.746, 25.18], [-5.55, 12.611, 23.649], [-5.558, 12.61, 26.882], [-0.814, 4.199, 20.172], [-4.027, 1.399, 20.219], [-0.004, 0.0, 20.218], [-3.234, -2.796, 20.222], [-5.655, 3.266, 18.694], [-2.436, 6.078, 18.67], [-4.838, -0.928, 18.675], [-1.616, 1.854, 18.663], [-6.466, 0.933, 16.345], [-3.233, 3.733, 16.345], [-5.658, -3.266, 16.345], [-2.425, -0.467, 16.345], [-3.233, -2.8, 14.822], [-6.466, -5.6, 14.822], [-4.041, 1.4, 14.822], [-7.274, -1.4, 14.822], [-5.658, 3.266, 12.495], [-2.425, 6.066, 12.495], [-4.85, -0.933, 12.495], [-1.616, 1.867, 12.495], [-2.425, -0.467, 10.973], [-5.658, -3.266, 10.973], [-3.233, 3.733, 10.973], [-6.466, 0.933, 10.973], [-3.233, -2.8, 8.639], [-6.466, -5.6, 8.639], [-4.041, 1.4, 8.639], [-7.274, -1.4, 8.639], [-1.616, 1.867, 7.111], [-4.85, -0.933, 7.111], [-2.425, 6.066, 7.111], [-5.658, 3.266, 7.111]]}}], "notes_on_the_results": {"notes": ["the sheet is polar, so its ionisation energy and affinity are those of the side that faces the contact; on the free sheet's far side the vacuum level differs from that side's by −0.71 eV, in r²SCAN", "in the slab's own method the sheet's conduction edge lies at +0.08 eV from the Fermi level, so with 0.1 eV of smearing electrons enter that band and hold the Fermi level there; the electron barrier uses HSE06's edge with its spin–orbit shift, which lies at +0.14 eV from that one"]}, "run_times": ["starting structure from the learned potential PET-MAD, 2 runs (45 to 53 atoms): 18 to 30 s each on 16 vCPUs (AMD EPYC).", "r²SCAN+rVV10 relaxation in our DFT code, 2 runs (45 to 53 atoms): 345 to 360 s each on 16 vCPUs (AMD EPYC, Intel Xeon).", "r²SCAN+rVV10 single point in our DFT code, 2 runs (45 to 53 atoms): 103 to 154 s each on 16 vCPUs (AMD EPYC).", "r²SCAN+rVV10 single points on the whole and its two parts in our DFT code, 2 runs (45 to 53 atoms): 148 to 149 s each on 16 vCPUs (AMD EPYC, Intel Xeon)."]}